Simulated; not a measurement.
{"formula": "C16H16CuN4O8", "space_group": "P-1", "property": "band gap", "method": {"name": "HSE06, without phonons or spin–orbit coupling", "program": "dft", "known_error": "In our tests on nine magnetic oxides of copper, HSE06's gap was always wider than the measured one, by 1.4 eV on average."}, "notes": ["The least direct gap is taken within one spin.", "Coordinates of k are in the reciprocal axes of the conventional cell.", "The remaining notes are on the crystal's structure and ground state.", "r²SCAN binds monovalent Cu in oxides too weakly against divalent Cu and the metal, by about 0.1 eV for each Cu atom in our test against measurement. So it makes Cu₂O unstable against CuO and Cu, though the real one is stable.", "r²SCAN+rVV10 can choose the wrong magnetic order, or give one to a crystal that really has none."], "caution": "The crystal's structure or ground state is in some doubt; see the notes after the results.", "values": {"band_gap_eV": 2.43, "gap_type": "between opposite spins", "valence_top_at": "zone-boundary point k = (0.5, 0, −0.5)", "conduction_bottom_at": "zone-boundary point k = (0.5, 0, 0)", "least_direct_gap_eV": 2.44, "least_direct_gap_at": "zone-boundary point k = (0.5, 0, −0.5)", "sizes_of_the_largest_moments_within_atomic_spheres_μB": {"Cu": 0.77}}, "structure": {"cell": {"a": 6.96, "b": 7.641, "c": 8.053, "alpha": 108.88, "beta": 90.78, "gamma": 93.39}, "sites": [["N", "2i", 0.0534, 0.1751, 0.8724], ["N", "2i", 0.3349, 0.46, 0.246], ["H", "2i", -0.0027, 0.2673, 0.4963], ["H", "2i", 0.0996, 0.9656, 0.3558], ["H", "2i", 0.2118, 0.5469, 0.6658], ["H", "2i", 0.3159, 0.5813, 0.9693], ["H", "2i", 0.3699, 0.8389, 0.8163], ["H", "2i", 0.3758, 0.4534, 0.3648], ["H", "2i", 0.385, 0.879, 0.023], ["H", "2i", 0.3776, 0.5793, 0.2187], ["Cu", "1a", 0, 0, 0], ["C", "2i", 0.0059, 0.8436, 0.2906], ["C", "2i", 0.0482, 0.287, 0.6293], ["C", "2i", 0.1672, 0.3243, 0.9639], ["C", "2i", 0.1663, 0.4412, 0.7228], ["C", "2i", 0.2186, 0.3249, 0.1439], ["C", "2i", 0.2265, 0.4605, 0.8934], ["C", "2i", 0.47, 0.8874, 0.544], ["C", "2i", 0.4786, 0.9131, 0.3707], ["O", "2i", 0.1477, 0.1949, 0.193], ["O", "2i", 0.3025, 0.8856, 0.9267], ["O", "2i", 0.433, 0.7515, 0.5952], ["O", "2i", 0.4496, 0.8069, 0.2162]], "relaxed_in": "r²SCAN+rVV10", "starting_structure": "a measured one from the Crystallography Open Database"}, "ground_state": {"method": "r²SCAN+rVV10", "program": "dft", "energy_above_hull_meV_per_atom": 219, "band_gap_eV": 0.91, "magnetic_order": "ferromagnetic", "kind_of_order_is_decided_in_this_method": false}, "notes_on_the_results": {"notes": ["The valence top is in the minority spin, and the conduction bottom in the other.", "The remaining notes are on the crystal's structure and ground state.", "The magnetic order is undecided, since the lowest states are too close to rank with confidence."]}, "run_times": {"this_property": ["HSE06 single point with band energies (45 atoms, 3×3×3 k-mesh, bands at 7 k-points, spin-polarised): 75 s on 16 vCPUs (Intel Xeon)."]}}